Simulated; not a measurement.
{"formula": "Ba3Ga2Si3", "space_group": "Cmcm", "property": "plasma frequency and Fermi velocity", "method": {"name": "r²SCAN", "program": "The DFT code and BoltzTraP2 26.3.1", "known_error": "In our tests on 28 metals, its plasma frequencies missed the measured ones by 13% in the median and were mostly too high, most of all in the magnets Fe and FeSn, at 1.7 and 2.6 times the measured."}, "notes": ["BoltzTraP2 interpolated the bands from 612 irreducible k-points. The sums over the Fermi surface are at 300 K, without spin–orbit coupling. The plasma frequency is Drude's, unscreened. All electrons are taken to have one mean free path λ, which isn't calculated. Correlations that make electrons heavier are left out."], "values": {"plasma_frequency_eV": 1.93, "rms_fermi_velocity_1e5_m_per_s": 3.79, "resistivity_times_mean_free_path_1e-16_ohm_m2": 54.4, "lowest_plasma_frequency_eV": 1.08, "highest_plasma_frequency_eV": 2.82, "resistivity_times_mean_free_path_along_best_axis_1e-16_ohm_m2": 27.4, "resistivity_times_mean_free_path_along_worst_axis_1e-16_ohm_m2": 145}, "structure": {"cell": {"a": 4.592, "b": 12.795, "c": 15.102}, "sites": [["Ba", "4c", 0, 0.1446, 0.25], ["Ba", "8f", 0, 0.4288, 0.1027], ["Ga", "8f", 0, 0.2668, 0.5994], ["Si", "4c", 0, 0.8361, 0.25], ["Si", "8f", 0, 0.164, 0.043]], "relaxed_in": "r²SCAN", "starting_structure": "a calculated one from the Alexandria database"}, "ground_state": {"method": "r²SCAN", "program": "dft", "energy_above_hull_meV_per_atom": 102, "magnetic_order": "none"}, "notes_on_the_results": {"notes": ["The plasma frequency is 2.82 eV along a, 1.44 along c and 1.08 along b, with a root mean square of 1.93. On their own k-mesh, these sums have 0.28 states per eV and atom at the Fermi level.", "The resistivity times λ is 27.4 × 10⁻¹⁶ Ω m² along a, 85.6 along c and 145 along b, with a harmonic mean of 54.4."]}, "run_times": {"this_property": ["r²SCAN single point with band energies, 7 runs (16 atoms, 108 k-points): from 12 s (bands at 42 k-points) to 2.7 min (bands at 612 k-points) on 16 vCPUs, summing to 5.8 min.", "BoltzTraP2, band interpolation and Boltzmann transport, 4 runs (16 atoms): from 2 s (8 bands, 42 irreducible k-points) to 3 s (8 bands, 612 irreducible k-points) on 4 vCPUs (AMD EPYC), summing to 9 s.", "Together these used 93 vCPU-minutes."]}}